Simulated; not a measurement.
{"formula": "CaPd3", "space_group": "Pm-3m", "property": "Bader charges", "method": {"name": "r²SCAN, with Bader's analysis of the density", "program": "our DFT code", "known_error": "In our tests on over 100 crystals, our DFT code's and VASP's mean charges of an element differed by 0.01 e in the median, and by about 0.3 e at most, in perchlorates, where our DFT code's match a calculation with all the electrons."}, "notes": ["A Bader charge is not an oxidation state: in a salt it's usually smaller, and in an alloy it also counts how the atoms share the space.", "Our own script averages the atoms' charges, and gives any maximum of the density on a bond between two like atoms of a non-metal or metalloid to those atoms.", "Electrons between the atoms, as in an electride, count as an atom's unless the density has a maximum there."], "structure": {"cell": {"a": 4.087}, "sites": [["Ca", "1a", 0, 0, 0], ["Pd", "3c", 0, 0.5, 0.5]], "relaxed_in": "r²SCAN", "starting_structure": "a calculated one from the Alexandria database"}, "values": {"mean_charges_e": {"Ca": 1.34, "Pd": -0.45}, "mean_basin_volumes_Å3": {"Ca": 11.3, "Pd": 19.0}}, "ground_state": {"method": "r²SCAN", "program": "our DFT code", "energy_above_hull_meV_per_atom": 49, "magnetic_order": "none"}, "notes_on_the_results": {"notes": ["The remaining notes are on the crystal's structure and ground state.", "The crystal lies 49 meV per atom above another structure of this formula, one built by analogy with a form of CaNi₃, in space group R-3m."]}, "run_times": {"this_property": ["Our DFT code, r²SCAN single point with Bader charges (4 atoms, 3,456 k-points): 9 s on 4 vCPUs (Intel Xeon)."]}}